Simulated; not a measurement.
{"formula": "C4H5LiO6", "space_group": "P2_1", "property": "Seebeck coefficient against doping and temperature", "of": {"carriers": "electrons"}, "method": {"name": "Boltzmann equation at a constant relaxation time, on HSE06's bands with spin–orbit coupling, as our own script fitted them to its levels and r²SCAN's", "program": "The DFT code and BoltzTraP2 26.3.1", "known_error": "In our only tests with gaps over 1 eV in r²SCAN, on three oxides and TiCoSb, whose gaps reach 2.2 eV, it fell short of all 14 measured coefficients, typically by a third. Our checks add no k-points between the lines that a note describes, so a value can occasionally be off by several times what they show, above all where many bands cross near an edge, as in a supercell."}, "notes": ["Each mass is that of one parabolic band with as many electrons and the same conductivity or Seebeck coefficient.", "While one sign of carrier conducts, the coefficient depends on how the relaxation time changes with energy, and not on its length. The second set of values has scattering in proportion to the density of states, which in doped crystals missed measurements by more, nearly always falling short, and sometimes had the wrong sign.", "Doping only moves the Fermi level in the static crystal's bands, which is crude at 10²¹ per cm³. Phonon drag and polarons are left out, and whether the crystal can be so doped or so heated isn't calculated.", "The remaining notes are on the crystal's structure and ground state.", "The gap in r²SCAN+rVV10 is typically 20 to 30% too narrow, by our tests."], "caution": "Some of these results are doubtful; see the notes after them.", "values": {"net_doping_per_cm3": [1e+18, 1e+19, 1e+20, 1e+21], "seebeck_coefficient_microvolt_per_K": {"300 K": [-777, -579, -381, -187], "600 K": [-816, -617, -419, -217], "900 K": [-824, -625, -426, -224]}, "seebeck_coefficient_with_scattering_by_density_of_states_microvolt_per_K": {"300 K": [-743, -545, -349, -172], "600 K": [-815, -616, -418, -221], "900 K": [-830, -632, -433, -232]}, "seebeck_coefficient_by_axis_microvolt_per_K": {"best conducting": {"300 K": [-785, -586, -388, -193], "600 K": [-819, -620, -422, -220], "900 K": [-825, -626, -428, -224]}, "second": {"300 K": [-717, -519, -321, null], "600 K": [-798, -600, -402, -204], "900 K": [-821, -622, -424, -224]}, "third": {"300 K": [-738, -539, -341, null], "600 K": [-773, -574, -376, -176], "900 K": [-798, -599, -400, -200]}}, "conductivity_over_relaxation_time_1e18_per_ohm_m_s": {"300 K": [0.0059, 0.059, 0.58, 5.5], "600 K": [0.0045, 0.045, 0.45, 4.3], "900 K": [0.0036, 0.036, 0.36, 3.4]}, "conductivity_over_relaxation_time_by_axis_1e18_per_ohm_m_s": {"best conducting": {"300 K": [0.015, 0.15, 1.5, 15], "600 K": [0.012, 0.12, 1.2, 12], "900 K": [0.0099, 0.099, 0.99, 9.4]}, "second": {"300 K": [0.0012, 0.012, 0.12, 0.88], "600 K": [0.00066, 0.0066, 0.065, 0.59], "900 K": [0.0005, 0.005, 0.05, 0.46]}, "third": {"300 K": [0.0011, 0.011, 0.11, 0.87], "600 K": [0.0006, 0.0059, 0.059, 0.51], "900 K": [0.0004, 0.004, 0.04, 0.36]}}, "fermi_level_above_the_conduction_band_bottom_eV": {"300 K": [-0.17, -0.11, -0.05, 0.01], "600 K": [-0.4, -0.28, -0.16, -0.03], "900 K": [-0.63, -0.45, -0.28, -0.09]}, "conductivity_mass_in_electron_masses": {"300 K": [4.8, 4.8, 4.8, 5.1], "600 K": [6.2, 6.2, 6.3, 6.5], "900 K": [7.8, 7.8, 7.9, 8.3]}, "seebeck_mass_in_electron_masses": {"300 K": [9.0, 9.0, 9.0, 8.6], "600 K": [6.1, 6.1, 6.0, 5.6], "900 K": [4.3, 4.3, 4.3, 3.9]}, "highest_power_factor_over_relaxation_time_1e10_W_per_m_K2_s": {"300 K": 19, "600 K": 20, "900 K": 17}, "doping_at_that_power_factor_per_cm3": {"300 K": 1e+21, "600 K": 1e+21, "900 K": 1e+21}, "seebeck_coefficient_at_that_power_factor_microvolt_per_K": {"300 K": -187, "600 K": -217, "900 K": -224}, "gap_of_these_bands_eV": 6.33}, "structure": {"cell": {"a": 5.027, "b": 8.22, "c": 7.407, "beta": 107.7}, "sites": [["Li", "2a", 0.0507, 0, 0.1601], ["H", "2a", 0.0974, 0.2969, 0.1384], ["H", "2a", 0.1414, 0.1765, 0.8701], ["H", "2a", 0.339, 0.7375, 0.6961], ["H", "2a", 0.3904, 0.3762, 0.6383], ["H", "2a", 0.4231, 0.031, 0.7412], ["C", "2a", 0.0151, 0.3651, 0.4764], ["C", "2a", 0.1737, 0.8143, 0.7177], ["C", "2a", 0.3021, 0.9704, 0.8224], ["C", "2a", 0.4992, 0.9221, 0.0161], ["O", "2a", 0.037, 0.7264, 0.8263], ["O", "2a", 0.0756, 0.065, 0.8373], ["O", "2a", 0.0852, 0.9346, 0.414], ["O", "2a", 0.2705, 0.3585, 0.9807], ["O", "2a", 0.2801, 0.3319, 0.5095], ["O", "2a", 0.4227, 0.9458, 0.1601]], "relaxed_in": "r²SCAN+rVV10", "starting_structure": "a measured one from the Crystallography Open Database"}, "ground_state": {"method": "r²SCAN+rVV10", "program": "dft", "energy_above_hull_meV_per_atom": 132, "magnetic_order": "none"}, "notes_on_the_results": {"notes": ["The bands are r²SCAN's, corrected by a fit to HSE06's own levels at 38 k-points. Near the edges the fit misses a point that is left out of it by about 3 meV, on average.", "The bands have a gap of 6.33 eV, against a gap of 5.03 eV in r²SCAN with spin–orbit coupling.", "Within 0.3 eV of their bottom, the conduction bands have minima at the zone-boundary point k = (0, 0.5, 0) (one valley, shared by 2 bands). Here k is in the reciprocal axes of the conventional cell. Valleys with a barrier of under 15 meV between them count as one. Where two bands cross, the interpolation can make the crossing look like a valley.", "The sums count the calculated bands' states within 1.2 eV of the band edges, with BoltzTraP2's limit on the Fermi function's argument (fd._FD_XMAX) set to 60. For the second set, our script finds the mean squared velocity at each energy in bins of 0.005 meV, on up to eight randomly shifted k-meshes.", "BoltzTraP2 interpolated the bands from 441 k-points that symmetry leaves distinct, and misses further points near the edges by about 1 meV. The crystal's lattice planes lie up to 8.2 Å apart, so each k-point near a band edge was put on a line of 16 across the zone, at right angles to those planes. As a check, the sums were repeated with lines of half as many, and with a Fourier series that is smoother from one line to the next, each time with other random shifts. That changes the given tables of Seebeck coefficients and conductivities by 3% or less, with a coefficient's size taken as at least 86 μV/K and at most 500. Any that it changes by over 5%, or doesn't give, is null, as is an axis's coefficient wherever its conductivity is. So is any mass or power factor that rests on one, or itself changes by over 10%, or whose best doping isn't settled.", "The values without an axis are for grains of all orientations side by side. In so low a symmetry the axes are the conductivity's principal ones, which are found anew at each doping and temperature. It can conduct under 5% as well along the second and along the third as it does at best, so the coefficient there is of little use.", "The highest power factor is sought among the dopings of 10¹⁷ to 10²¹ per cm³ that give the coefficient the carriers' own sign, and leave the Fermi level within 0.5 eV of the gap. At 300, 600 and 900 K it is still rising at one of those limits."]}, "run_times": {"this_property": ["r²SCAN single point (32 atoms, 36 k-points): 16 s on 4 vCPUs (AMD EPYC).", "r²SCAN single point (32 atoms, 144 k-points): 15 s on 16 vCPUs (AMD EPYC).", "r²SCAN single point with band energies, 2 runs (32 atoms, 36 k-points): 9 s (bands at 24 k-points) and 17 s (bands at 88 k-points) on 16 vCPUs (AMD EPYC).", "r²SCAN+SOC single point with band energies, 5 runs (32 atoms, 36 k-points): from 16 s (bands at 7 k-points) to 63 s (bands at 80 k-points) on 16 vCPUs (AMD EPYC), summing to 3.2 min.", "Gaussian-process model of a hybrid's correction to the bands, 3 runs: 1 to 2 s each on 4 vCPUs (Intel Xeon), summing to 5 s.", "HSE06+SOC single point with band energies, 2 runs (32 atoms, 12 k-points, light settings): 2.3 min (bands at 13 k-points) and 2.7 min (bands at 18 k-points) on 16 vCPUs (AMD EPYC).", "r²SCAN+SOC single point with band energies, 3 runs (32 atoms, 36 k-points): from 2.0 min (bands at 87 k-points) to 2.7 min (bands at 88 k-points) on 16 vCPUs (Intel Xeon), summing to 6.8 min.", "BoltzTraP2, band interpolation and Boltzmann transport, 3 runs (32 atoms, 20 bands): from 41 s (225 irreducible k-points) to 44 s (441 irreducible k-points) on 4 vCPUs (Intel Xeon), summing to 2.1 min.", "BoltzTraP2, band interpolation and search for valleys (32 atoms, 20 bands, 185 irreducible k-points): 3 s on 4 vCPUs (Intel Xeon).", "Together these used 4.3 vCPU-hours."]}}